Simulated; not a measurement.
{"formula": "HfHSBr", "space_group": "R3m", "property": "relaxed structure and formation energy", "method": {"name": "r²SCAN+rVV10", "program": "dft", "known_error": "On layered crystals in our tests, it missed measured formation enthalpies by 0.08 eV per atom and volumes by 1.9% on average. Its competing phases and elements may have used any of our builds. Put on one zero, their energies agreed within 0.13 meV per atom in nine of ten, but about one magnetic run in fifty ended in another state."}, "notes": ["A learned potential took the relaxation's first steps, and DFT finished it. No distortion of lower symmetry was looked for, except any that an order of spins or orbitals brings, so the crystal may be unstable against one.", "The values with spin–orbit coupling rest on a further run, with no atom moved. All the others leave it out.", "The hull is built from a list of measured and predicted phases of these elements, in the same method. Most of those were relaxed by a learned potential and then loosely by DFT, which in a few left the potential's cell as it was.", "In our tests the cohesive energies of 22 transition metals missed by 0.4 eV per atom on average, and a compound carries its elements' errors in proportion.", "The formation energy leaves out zero-point energy, which matters with so much hydrogen.", "Our list of phases has no other structure of this formula, so none was compared.", "The gap in r²SCAN+rVV10 is typically 20 to 30% too narrow, by our tests.", "With spin–orbit coupling a gap in r²SCAN+rVV10 is usually too narrow, so it needn't be nearer the real one than the gap without."], "values": {"formation_energy_eV_per_atom": -1.364, "energy_above_hull_meV_per_atom": 0, "cohesive_energy_eV_per_atom": 4.76, "band_gap_eV": 2.53, "gap_is_direct": false, "least_direct_gap_eV": 2.74, "density_g_per_cm3": 6.84, "volume_Å3_per_atom": 17.68, "magnetic_order": "none", "formation_energy_with_spin_orbit_eV_per_atom": -1.359, "band_gap_with_spin_orbit_eV": 2.42, "least_direct_gap_with_spin_orbit_eV": 2.63, "dimensions_of_bonding": 2, "is_polar": true, "nearest_neighbours_Å": {"Hf–H": 2.03, "Hf–S": 2.55, "H–Br": 2.71}, "neighbours": {"Hf": "3 H at 2.03 Å, 3 S at 2.55 Å and 3 Br at 2.81 Å", "H": "3 Hf at 2.03 Å", "S": "3 Hf at 2.55 Å", "Br": "3 H at 2.71 Å and 3 Hf at 2.81 Å"}, "shortest_distances_of_other_pairs_Å": {"Hf–Hf": 3.51}, "lowest_mixture_of_other_formulas": [{"formula": "HfH2S", "space_group": "R3m", "share_of_atoms": 0.5, "formation_energy_eV_per_atom": -1.031, "structure_is_from": "OQMD"}, {"formula": "HfBr4", "space_group": "P2/c", "share_of_atoms": 0.312, "formation_energy_eV_per_atom": -1.57, "structure_is_by_analogy": true}, {"formula": "HfS2", "space_group": "P-3m1", "share_of_atoms": 0.188, "formation_energy_eV_per_atom": -1.806, "structure_is_from": "the Materials Project"}], "energy_above_that_mixture_meV_per_atom": -20}, "structure": {"cell": {"a": 3.514, "c": 19.834}, "sites": [["Hf", "3a", 0, 0, 0], ["H", "3a", 0, 0, 0.3407], ["S", "3a", 0, 0, 0.5887], ["Br", "3a", 0, 0, 0.7649]], "relaxed_in": "r²SCAN+rVV10", "before_relaxation": {"source": "a calculated one from the Alexandria database", "space_group": "R3m", "cell": {"a": 3.534, "c": 21.107}, "sites": [["Hf", "3a", 0, 0, 0], ["H", "3a", 0, 0, 0.3405], ["S", "3a", 0, 0, 0.5933], ["Br", "3a", 0, 0, 0.7596]]}}, "notes_on_the_results": {"notes": ["Through its 3 H, 3 S and 3 Br, Hf shares faces with 6 Hf.", "The strongest bonds, judged by their lengths, form layers, and the shortest contact between those is S–Br at 3.72 Å.", "The formation energy is relative to hcp Hf, H₂ molecules, orthorhombic S₈ and solid Br₂.", "No moments survive from a start with parallel spins.", "The band gap is indirect, from a point near k = (0.08, 0, 1.5) to a point near k = (0.19, 0, 0.11). The least direct gap lies at a point near k = (0.14, 0, 0.35). Here k is in the reciprocal axes of the conventional cell."]}, "run_times": {"relaxation_and_ground_state": ["The learned potential PET-MAD, first guess at the structure, which DFT may not use (4 atoms): 12 s on 4 vCPUs (AMD EPYC).", "r²SCAN+rVV10 single point, 2 runs (4 atoms): 4 s (100 k-points) and 8 s (196 k-points, spin-polarised) on 4 vCPUs (AMD EPYC).", "r²SCAN+rVV10 relaxation, 2 runs (4 atoms): 8 s (578 k-points, 2 steps) and 11 s (196 k-points, 7 steps) on 4 vCPUs (AMD EPYC).", "r²SCAN+rVV10 single point with band energies, 5 runs (4 atoms, 196 k-points): from 5 s (bands at 11 k-points) to 8 s (bands at 100 k-points) on 4 vCPUs (AMD EPYC), summing to 30 s.", "r²SCAN+rVV10+SOC single point with band energies (4 atoms, 100 k-points, bands at 13 k-points): 7 s on 4 vCPUs (AMD EPYC).", "r²SCAN+rVV10+SOC single point with band energies (4 atoms, 100 k-points, with a search for the band edges over many further k-points): 6 s on 16 vCPUs (AMD EPYC).", "Together these used 6.9 vCPU-minutes."]}}